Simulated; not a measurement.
{"formula": "AuAlSe2", "space_group": "P4_2/m", "property": "spin–orbit splittings at the band edges", "method": {"name": "r²SCAN with spin–orbit coupling", "program": "our DFT code", "known_error": "In our tests on 11 semiconductors with no atom heavier than tellurium, r²SCAN's split-off energies were typically 5% under the measured ones (in Carrier and Wei, arXiv:cond-mat/0403409), while its gaps are usually too narrow, and its spin splittings have had only one test against measurement (Sakano et al., arXiv:1205.3005)."}, "notes": ["The bands, and so the gap, were made self-consistent with spin–orbit coupling, with no atom moved.", "The crystal has an inversion, which with time reversal keeps every level twofold, so no band's spins are split.", "Coordinates of k are in the reciprocal axes of the conventional cell.", "The remaining notes are on the crystal's structure and ground state.", "The gap in r²SCAN+rVV10 is typically 20 to 30% too narrow, by our tests.", "With spin–orbit coupling a gap in r²SCAN+rVV10 is usually too narrow, so it needn't be nearer the real one than the gap without."], "caution": "The crystal's structure or ground state is in some doubt; see the notes after the results.", "structure": {"cell": {"a": 5.921, "c": 6.271}, "sites": [["Au", "2c", 0, 0.5, 0], ["Al", "2e", 0, 0, 0.25], ["Se", "4j", 0.2571, 0.18, 0]], "relaxed_in": "r²SCAN+rVV10", "starting_structure": "a calculated one from the Open Quantum Materials Database"}, "values": {"r²SCAN_gap_without_the_coupling_eV": 2.9, "r²SCAN_gap_with_the_coupling_eV": 2.79, "valence_top_at": "R", "conduction_bottom_at": "near k = (0.05, 0.16, 0)", "valence_spin_splitting_meV": 0, "valence_spin_splitting_coefficient_α_eV_Å": 0, "conduction_spin_splitting_meV": 0, "conduction_spin_splitting_coefficient_α_eV_Å": 0}, "ground_state": {"method": "r²SCAN+rVV10", "program": "our DFT code", "energy_above_hull_meV_per_atom": 66, "magnetic_order": "none"}, "repeats": [{"of": "a study of the band edges with spin–orbit coupling", "report": ["VASP calculated the crystal again in r²SCAN with spin–orbit coupling, self-consistently and with no atom moved. VASP's levels were taken at the k-points of our DFT code's edges. The bands without the coupling are our DFT code's.", "Band gap with the coupling: 2.83 eV, indirect, from R to a point near k = (0.05, 0.16, 0). Here k is in the reciprocal axes of the conventional cell.", "Without the coupling, neither edge is a threefold level that lies clear of the other bands, so no split-off energy is given.", "The crystal has an inversion, which with time reversal keeps every level twofold, so no band's spins are split."]}], "notes_on_the_results": {"notes": ["Without the coupling, neither edge is a threefold level that lies clear of the other bands, so no split-off energy is given.", "The remaining notes are on the crystal's structure and ground state.", "Another structure of this formula, one built by analogy with a form of AuAlTe₂, in space group Ibam, lies 65 meV per atom below the crystal."]}, "run_times": {"this_property": ["Our DFT code, r²SCAN single point, 2 runs (8 atoms): 6 s (48 k-points) and 10 s (200 k-points) on 4 vCPUs (AMD EPYC).", "Our DFT code, r²SCAN single point with band energies, 5 runs (8 atoms, 48 k-points): from 8 s (bands at 25 k-points) to 13 s (bands at 63 k-points) on 4 vCPUs (AMD EPYC), summing to 48 s.", "Our DFT code, r²SCAN+SOC single point with band energies (8 atoms, 48 k-points, with a search for the band edges over many further k-points): 10 s on 16 vCPUs (AMD EPYC).", "Together these used 6.9 vCPU-minutes."]}}